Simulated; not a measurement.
{"material": "amorphous Al₄₀Si₄₀Ca₂₀ oxynitride with 28% N", "nominal_atomic_percent": {"Al": 16.64, "Ca": 8.32, "N": 16.35, "O": 42.04, "Si": 16.64}, "how_its_cells_were_made": "The learned potential PET-MAD-S 1.6 cooled 6 melts of about 101 atoms (starting temperature 3600 to 4100 K) at 80 to 90 K/ps, with its pressure corrected to DFT's, to 45% of their starting temperature, and then to 300 K in a few ps. VASP, in r²SCAN+rVV10 without spin, then relaxed each glass's atoms and volume at 0 K. Springs kept the hot anions from pairing. So fast a quench leaves more disorder than a real glass has, and the composition may really crystallise or unmix.", "cell": "Number 1 of 6. One cell's values scatter about the glass's.", "atoms_in_the_cell": {"Al": 17, "Ca": 9, "N": 17, "O": 43, "Si": 17}, "structure": {"method": "A learned potential's quench, last relaxed in r²SCAN+rVV10 by our DFT code.", "cubic_cell_side_angstrom": 10.905, "positions_angstrom": {"Al": [[3.35, 5.02, 8.12], [9.07, 8.53, 10.09], [8.89, 10.9, 1.51], [6.78, 6.34, 8.72], [4.15, 4.21, 2.02], [2.72, 10.64, 9.79], [0.66, 10.45, 3.08], [2.86, 2.37, 7.84], [5.47, 3.51, 8.65], [4.32, 1.07, 1.55], [10.84, 0.14, 10.83], [10.84, 7.61, 2.24], [7.01, 1.26, 2.35], [9.44, 4.58, 2.46], [5.62, 10.71, 10.63], [8.33, 2.96, 7.93], [9.53, 6.07, 10.77]], "Ca": [[8.28, 8.63, 4.39], [0.14, 1.33, 7.91], [6.8, 6.4, 1.31], [1.02, 8.61, 5.58], [9.05, 2.91, 10.72], [2.99, 7.11, 2.94], [1.43, 7.77, 10.24], [5.61, 1.29, 5.8], [1.98, 2.99, 10.68]], "N": [[8.3, 9.43, 8.17], [9.84, 5.12, 5.58], [4.03, 3.96, 9.72], [1.17, 4.06, 4.44], [1.79, 3.94, 8.21], [1.18, 1.21, 3.85], [9.0, 10.4, 10.57], [8.15, 4.13, 3.71], [5.43, 5.14, 7.71], [5.85, 7.97, 8.48], [7.6, 10.42, 2.7], [9.66, 7.85, 6.26], [3.39, 6.55, 9.24], [10.33, 6.05, 3.04], [6.06, 9.57, 6.23], [4.8, 10.52, 2.71], [6.39, 10.78, 9.0]], "O": [[1.41, 6.65, 4.76], [10.43, 8.34, 8.97], [1.5, 7.62, 1.52], [10.9, 5.11, 10.13], [6.44, 8.02, 2.91], [10.88, 6.01, 7.76], [3.49, 5.0, 6.07], [5.89, 5.88, 10.29], [5.97, 1.19, 0.9], [8.17, 6.96, 9.98], [3.51, 0.2, 5.07], [4.59, 2.4, 7.5], [1.91, 1.64, 6.52], [8.76, 1.28, 8.44], [10.65, 10.9, 1.67], [3.41, 2.69, 4.73], [9.96, 3.53, 8.28], [0.05, 1.77, 10.31], [9.89, 7.67, 0.66], [3.51, 2.61, 1.66], [8.7, 4.95, 0.91], [10.57, 8.99, 3.46], [10.63, 3.24, 2.35], [10.84, 10.13, 7.05], [3.43, 9.22, 9.15], [5.76, 4.24, 5.02], [7.14, 3.28, 9.13], [5.59, 6.8, 5.53], [6.26, 2.14, 3.66], [1.23, 10.03, 10.41], [5.88, 4.37, 2.3], [3.69, 8.02, 6.9], [3.89, 0.17, 0.09], [3.83, 5.62, 1.0], [7.92, 3.06, 6.26], [8.48, 1.71, 1.54], [8.14, 5.89, 7.6], [9.96, 2.48, 4.83], [3.51, 4.97, 3.47], [4.13, 8.58, 4.5], [2.38, 1.25, 9.05], [2.2, 9.63, 3.38], [6.09, 9.28, 0.64]], "Si": [[0.27, 4.61, 8.52], [0.3, 2.69, 3.77], [4.99, 8.29, 5.88], [4.14, 7.92, 8.51], [5.21, 5.32, 6.09], [4.31, 5.51, 10.33], [6.54, 3.77, 3.66], [2.81, 4.23, 4.71], [9.84, 8.95, 7.54], [2.4, 1.42, 5.01], [6.22, 9.49, 2.26], [0.23, 5.57, 4.46], [6.56, 9.39, 7.87], [8.11, 10.87, 9.12], [9.51, 6.25, 6.82], [8.93, 3.73, 5.17], [3.7, 10.01, 3.85]]}}, "density": {"method": "The volume that VASP's r²SCAN+rVV10 gave after the learned potential's quench.", "known_error": "It was 4% from the measured density (root mean square) in 45 oxide glasses and dense films.", "g_per_cm3": 2.85}, "thermal_conductivity": {"method": "Calculated by the harmonic theory of Allen and Feldman, in r²SCAN+rVV10 without spin, by our plane-wave PAW DFT code. That relaxed the cell's atoms again at its volume, to 0.003 eV/Å, and found its force constants by perturbation theory, at 500 eV and Γ. They were interpolated to 4×4×4 wavevectors, with the long-ranged forces of the Born charges. A mode's diffusivity sums its couplings to the others by the heat flux, and we gave that sum's delta function a Gaussian's standard deviation of 1.4 meV, which is four spacings of the lower half of the modes. The modes have Bose–Einstein statistics, and the structure is frozen at every temperature. Anharmonicity, the long free paths of sound waves, any electrons' heat and a film's interfaces are left out.", "known_error": "It usually reads low, and it failed its check on films. For about 55 bulk oxide glasses at room temperature, it gave a median 0.8 of the measured value, and 0.65 to 1.1 for eight in ten. About a quarter of those were measured as diffusivities, which we multiplied by our own heat capacities. For 19 oxide and nitride films the median was 0.8 too, but that range was 0.5 to 1.6, and it predicted the changes between one laboratory's films no better than assuming none. In–Zn and In–Ga–Zn oxides read 0.45 to 0.75, and no oxide of Hf or Zr could be checked. Other temperatures are nearly unchecked, and the cold values can be much lower still, as Si₃N₄'s was at 100 K.", "at_300_k_w_per_m_k": 1.03, "along_x_y_and_z_at_300_k_w_per_m_k": [1.04, 1.07, 0.986], "by_temperature_w_per_m_k": {"100 K": 0.477, "150 K": 0.693, "200 K": 0.845, "250 K": 0.953, "300 K": 1.03, "400 K": 1.14, "500 K": 1.2, "600 K": 1.24}}, "dielectric_response": {"method": "Perturbation theory in r²SCAN+rVV10 by our DFT code, on a shifted 2×2×2 mesh, with the ions' part from the harmonic modes at Γ. One soft mode can dominate that part in a cell.", "known_error": "These weren't themselves checked against measurements. In 356 oxide cells both constants were a median 2% above those of a method in VASP, whose static constant erred by about 25% against measured oxides. That one was 1.6 to 1.8 times too high for five of nine films with much La or Zr, and only 0.4 to 0.6 of the four highest measured constants, those of Nb₂O₅, SrTa₂O₆, LaLuO₃ and a bismuth borate.", "electronic_dielectric_constant": 3.0, "static_dielectric_constant": 9.25, "mean_born_charges_e": {"Al": 2.62, "Ca": 2.43, "N": -2.18, "O": -1.88, "Si": 3.03}}, "run_times": ["r²SCAN+rVV10 relaxation, perturbation theory with a field and Allen–Feldman sums in our DFT code (103 atoms): 280 s on 16 vCPUs (AMD EPYC)."]}